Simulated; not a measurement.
{"material": "amorphous Ga₀.₈Ho₀.₂O₁.₅ on GaN", "family": "amorphous insulators on GaN and silicon carbide", "design": {"channel": "GaN", "host": "Ga", "guest": "Ho", "share": 0.2, "nitrogen": 0}, "what": "one periodic stack of amorphous Ga₀.₈Ho₀.₂O₁.₅ and GaN(0001), with two interfaces", "formula": "Ga160Ho10H18N120O84", "method": "Quenched from the melt with the learned potential PET-MAD, and partly relaxed in r²SCAN (our DFT code) with the channel's inner planes held. The barriers use this stack's line-up, HSE06 edges for the channel, and dielectric-dependent PBE0 edges for the vibrating glass. The channel is two mirrored halves, whose backs are capped with hydrogen and face each other across a gap.", "check_against_measurements": {"summary": "Barriers for holes were compared with 18 photoemission values from three groups, mostly of simple oxides on GaN. A change of insulator within one group's values was 0.63 eV off, against 1.03 eV for predicting no change, but among the metal oxides alone it was hardly better than predicting no change. Barriers for electrons failed the same check (1.6 eV off, no better than no change), and oxynitrides, the interface's own dipole and the other properties are unchecked.", "properties": {"barrier for holes": {"bar": "missed, with an error in a change of 0.63 eV, where 0.5 was allowed and predicting no change gives 1.03", "least_change_taken_as_resolved": "0.65 eV"}}, "failed": {"barrier for electrons": "an error in a change of 1.63 eV, against a bar of 0.50 and 1.60 for predicting no change"}}, "known_limit": "Against 12 measured cases on GaN and SiC, ten of this method's conduction edges were within about 0.8 eV, as often high as low. MgO's was about 3 eV too low, and that of an oxide of Al and Ti 1.5 eV too high. So a change in the barrier for electrons between insulators was no better than predicting none. Where our DFT code holds a lanthanide's 4f shell in the core, it uses pslibrary's PAW files with an added f projector. That projector was set by agreement with VASP, so a repeat in VASP isn't wholly independent.", "caveats": ["The learned potential treated Ho as Y. DFT has Ho with its 4f shell in the core, so the edges leave out any 4f levels.", "By our own rule, a cell is partly crystallised if its cations' strongest Bragg peak is over half a perfect crystal's. Glassy ones have 0.15 to 0.4 of it, and some lie between.", "The hybrid's gaps of these glasses can miss those of real films by about 2 eV either way. Silica's is 9.9 eV against a measured 8.9 (Afanas'ev and Stesmans, 2000), and MgO's barriers on GaN are 2.3 eV for holes and 0.1 for electrons, against a measured 1.2 and 2.8 (Supardan and colleagues, 2019)."], "against_photoemission": "This very pair wasn't compared. In the check's Ga₂O₃ on GaN, the insulator's conduction edge over the channel's valence edge is 0.38 eV below one group's measured value, and the barrier for holes is within 0.1 eV of one group's measured value. This design may miss by another amount.", "quench_ps": 13.8, "partly_crystallised": false, "strongest_bragg_peak_of_the_cations": 0.189, "barriers_ev": {"electrons": 0.714, "holes": 1.205}, "r2scan_gap_at_one_k_point_ev": 2.205, "largest_force_left_ev_angstrom": 0.058, "structure_from_learned_potential": {"lattice_angstrom": [[9.567, 5.524, 0.0], [-9.567, 5.524, 0.0], [0.0, 0.0, 47.007]], "sites_fractional": [["Ga", 0.0014, 0.4989, 0.5977], ["Ga", 0.1677, 0.8341, 0.5981], ["Ga", 0.9999, 0.9981, 0.5962], ["Ga", 0.1656, 0.3315, 0.5961], ["Ga", 0.3314, 0.6601, 0.5982], ["Ga", 0.3308, 0.1658, 0.5961], ["Ga", 0.5007, 0.4966, 0.5971], ["Ga", 0.6646, 0.8319, 0.595], ["Ga", 0.4968, 0.9991, 0.5968], ["Ga", 0.6734, 0.3355, 0.5984], ["Ga", 0.8328, 0.6675, 0.5978], ["Ga", 0.8317, 0.1631, 0.5949], ["N", 0.1673, 0.6668, 0.5842], ["N", 0.332, 0.9989, 0.5834], ["N", 0.1647, 0.1657, 0.5823], ["N", 0.3343, 0.4962, 0.5832], ["N", 0.4951, 0.8306, 0.5835], ["N", 0.5035, 0.3315, 0.5839], ["N", 0.6657, 0.6645, 0.5833], ["N", 0.833, 0.997, 0.5823], ["N", 0.6647, 0.1653, 0.5834], ["N", 0.8365, 0.5026, 0.5839], ["N", 0.0007, 0.8309, 0.5835], ["N", 0.999, 0.3321, 0.583], ["Ga", 0.1668, 0.6668, 0.5424], ["Ga", 0.3329, 0.9995, 0.5418], ["Ga", 0.1664, 0.1666, 0.5413], ["Ga", 0.3338, 0.4997, 0.5418], ["Ga", 0.4986, 0.8327, 0.5419], ["Ga", 0.5009, 0.3333, 0.5422], ["Ga", 0.6667, 0.6659, 0.5417], ["Ga", 0.8337, 0.9996, 0.5411], ["Ga", 0.666, 0.1668, 0.5418], ["Ga", 0.8339, 0.5005, 0.5422], ["Ga", 0.0002, 0.8326, 0.542], ["Ga", 0.0003, 0.3337, 0.5415], ["N", 0.0, 0.5, 0.528], ["N", 0.1667, 0.8333, 0.528], ["N", 0.0, 0.0, 0.528], ["N", 0.1667, 0.3333, 0.528], ["N", 0.3333, 0.6667, 0.528], ["N", 0.3333, 0.1667, 0.528], ["N", 0.5, 0.5, 0.528], ["N", 0.6667, 0.8333, 0.528], ["N", 0.5, 0.0, 0.528], ["N", 0.6667, 0.3333, 0.528], ["N", 0.8333, 0.6667, 0.528], ["N", 0.8333, 0.1667, 0.528], ["Ga", 0.0, 0.5, 0.4864], ["Ga", 0.1667, 0.8333, 0.4864], ["Ga", 0.0, 0.0, 0.4864], ["Ga", 0.1667, 0.3333, 0.4864], ["Ga", 0.3333, 0.6667, 0.4864], ["Ga", 0.3333, 0.1667, 0.4864], ["Ga", 0.5, 0.5, 0.4864], ["Ga", 0.6667, 0.8333, 0.4864], ["Ga", 0.5, 0.0, 0.4864], ["Ga", 0.6667, 0.3333, 0.4864], ["Ga", 0.8333, 0.6667, 0.4864], ["Ga", 0.8333, 0.1667, 0.4864], ["N", 0.1667, 0.6667, 0.4728], ["N", 0.3333, 1.0, 0.4728], ["N", 0.1667, 0.1667, 0.4728], ["N", 0.3333, 0.5, 0.4728], ["N", 0.5, 0.8333, 0.4728], ["N", 0.5, 0.3333, 0.4728], ["N", 0.6667, 0.6667, 0.4728], ["N", 0.8333, 1.0, 0.4728], ["N", 0.6667, 0.1667, 0.4728], ["N", 0.8333, 0.5, 0.4728], ["N", 0.0, 0.8333, 0.4728], ["N", 1.0, 0.3333, 0.4728], ["Ga", 0.1667, 0.6667, 0.4311], ["Ga", 0.3333, 1.0, 0.4311], ["Ga", 0.1667, 0.1667, 0.4311], ["Ga", 0.3333, 0.5, 0.4311], ["Ga", 0.5, 0.8333, 0.4311], ["Ga", 0.5, 0.3333, 0.4311], ["Ga", 0.6667, 0.6667, 0.4311], ["Ga", 0.8333, 1.0, 0.4311], ["Ga", 0.6667, 0.1667, 0.4311], ["Ga", 0.8333, 0.5, 0.4311], ["Ga", 0.0, 0.8333, 0.4311], ["Ga", 1.0, 0.3333, 0.4311], ["N", 0.0, 0.5, 0.4175], ["N", 0.1667, 0.8333, 0.4175], ["N", 0.0, 0.0, 0.4175], ["N", 0.1667, 0.3333, 0.4175], ["N", 0.3333, 0.6667, 0.4175], ["N", 0.3333, 0.1667, 0.4175], ["N", 0.5, 0.5, 0.4175], ["N", 0.6667, 0.8333, 0.4175], ["N", 0.5, 0.0, 0.4175], ["N", 0.6667, 0.3333, 0.4175], ["N", 0.8333, 0.6667, 0.4175], ["N", 0.8333, 0.1667, 0.4175], ["Ga", 0.0, 0.5, 0.3759], ["Ga", 0.1667, 0.8333, 0.3759], ["Ga", 0.0, 0.0, 0.3759], ["Ga", 0.1667, 0.3333, 0.3759], ["Ga", 0.3333, 0.6667, 0.3759], ["Ga", 0.3333, 0.1667, 0.3759], ["Ga", 0.5, 0.5, 0.3759], ["Ga", 0.6667, 0.8333, 0.3759], ["Ga", 0.5, 0.0, 0.3759], ["Ga", 0.6667, 0.3333, 0.3759], ["Ga", 0.8333, 0.6667, 0.3759], ["Ga", 0.8333, 0.1667, 0.3759], ["N", 0.1667, 0.6667, 0.3623], ["N", 0.3333, 1.0, 0.3623], ["N", 0.1667, 0.1667, 0.3623], ["N", 0.3333, 0.5, 0.3623], ["N", 0.5, 0.8333, 0.3623], ["N", 0.5, 0.3333, 0.3623], ["N", 0.6667, 0.6667, 0.3623], ["N", 0.8333, 1.0, 0.3623], ["N", 0.6667, 0.1667, 0.3623], ["N", 0.8333, 0.5, 0.3623], ["N", 0.0, 0.8333, 0.3623], ["N", 1.0, 0.3333, 0.3623], ["H", 0.3333, 1.0, 0.3406], ["H", 0.1667, 0.1667, 0.3406], ["H", 0.3333, 0.5, 0.3406], ["H", 0.5, 0.8333, 0.3406], ["H", 0.6667, 0.6667, 0.3406], ["H", 0.6667, 0.1667, 0.3406], ["H", 0.8333, 0.5, 0.3406], ["H", 0.0, 0.8333, 0.3406], ["H", 1.0, 0.3333, 0.3406], ["Ga", 0.0017, 0.4992, 0.9992], ["Ga", 0.1649, 0.8327, 0.0012], ["Ga", 0.9972, 0.9991, 0.001], ["Ga", 0.1655, 0.3325, 0.0009], ["Ga", 0.3314, 0.6621, 0.9986], ["Ga", 0.3331, 0.1676, 0.0023], ["Ga", 0.4958, 0.4996, 0.0006], ["Ga", 0.6659, 0.8343, 0.9994], ["Ga", 0.4972, 0.9959, 0.9997], ["Ga", 0.6646, 0.3315, 0.0002], ["Ga", 0.831, 0.6644, 0.0011], ["Ga", 0.8326, 0.1703, 0.9995], ["N", 0.1672, 0.6665, 0.0134], ["N", 0.3331, 0.9996, 0.0141], ["N", 0.1645, 0.165, 0.0142], ["N", 0.3299, 0.4979, 0.0143], ["N", 0.4978, 0.8304, 0.013], ["N", 0.5001, 0.333, 0.0142], ["N", 0.6658, 0.6689, 0.0136], ["N", 0.8314, 0.0024, 0.0132], ["N", 0.6637, 0.1641, 0.0128], ["N", 0.8332, 0.497, 0.0137], ["N", 0.9972, 0.8328, 0.0138], ["N", 0.9984, 0.3322, 0.0136], ["Ga", 0.1671, 0.6662, 0.0549], ["Ga", 0.3337, 0.9998, 0.0555], ["Ga", 0.1663, 0.1667, 0.0556], ["Ga", 0.3331, 0.5001, 0.0553], ["Ga", 0.4995, 0.8325, 0.0547], ["Ga", 0.5006, 0.3337, 0.0555], ["Ga", 0.6666, 0.6673, 0.0551], ["Ga", 0.8327, 0.0003, 0.055], ["Ga", 0.6663, 0.1663, 0.0549], ["Ga", 0.8338, 0.4994, 0.0551], ["Ga", 0.9997, 0.8333, 0.0555], ["Ga", 0.9997, 0.3333, 0.0551], ["N", 0.0, 0.5, 0.0689], ["N", 0.1667, 0.8333, 0.0689], ["N", 0.0, 0.0, 0.0689], ["N", 0.1667, 0.3333, 0.0689], ["N", 0.3333, 0.6667, 0.0689], ["N", 0.3333, 0.1667, 0.0689], ["N", 0.5, 0.5, 0.0689], ["N", 0.6667, 0.8333, 0.0689], ["N", 0.5, 0.0, 0.0689], ["N", 0.6667, 0.3333, 0.0689], ["N", 0.8333, 0.6667, 0.0689], ["N", 0.8333, 0.1667, 0.0689], ["Ga", 0.0, 0.5, 0.1105], ["Ga", 0.1667, 0.8333, 0.1105], ["Ga", 0.0, 0.0, 0.1105], ["Ga", 0.1667, 0.3333, 0.1105], ["Ga", 0.3333, 0.6667, 0.1105], ["Ga", 0.3333, 0.1667, 0.1105], ["Ga", 0.5, 0.5, 0.1105], ["Ga", 0.6667, 0.8333, 0.1105], ["Ga", 0.5, 0.0, 0.1105], ["Ga", 0.6667, 0.3333, 0.1105], ["Ga", 0.8333, 0.6667, 0.1105], ["Ga", 0.8333, 0.1667, 0.1105], ["N", 0.1667, 0.6667, 0.1241], ["N", 0.3333, 1.0, 0.1241], ["N", 0.1667, 0.1667, 0.1241], ["N", 0.3333, 0.5, 0.1241], ["N", 0.5, 0.8333, 0.1241], ["N", 0.5, 0.3333, 0.1241], ["N", 0.6667, 0.6667, 0.1241], ["N", 0.8333, 1.0, 0.1241], ["N", 0.6667, 0.1667, 0.1241], ["N", 0.8333, 0.5, 0.1241], ["N", 0.0, 0.8333, 0.1241], ["N", 1.0, 0.3333, 0.1241], ["Ga", 0.1667, 0.6667, 0.1658], ["Ga", 0.3333, 1.0, 0.1658], ["Ga", 0.1667, 0.1667, 0.1658], ["Ga", 0.3333, 0.5, 0.1658], ["Ga", 0.5, 0.8333, 0.1658], ["Ga", 0.5, 0.3333, 0.1658], ["Ga", 0.6667, 0.6667, 0.1658], ["Ga", 0.8333, 1.0, 0.1658], ["Ga", 0.6667, 0.1667, 0.1658], ["Ga", 0.8333, 0.5, 0.1658], ["Ga", 0.0, 0.8333, 0.1658], ["Ga", 1.0, 0.3333, 0.1658], ["N", 0.0, 0.5, 0.1794], ["N", 0.1667, 0.8333, 0.1794], ["N", 0.0, 0.0, 0.1794], ["N", 0.1667, 0.3333, 0.1794], ["N", 0.3333, 0.6667, 0.1794], ["N", 0.3333, 0.1667, 0.1794], ["N", 0.5, 0.5, 0.1794], ["N", 0.6667, 0.8333, 0.1794], ["N", 0.5, 0.0, 0.1794], ["N", 0.6667, 0.3333, 0.1794], ["N", 0.8333, 0.6667, 0.1794], ["N", 0.8333, 0.1667, 0.1794], ["Ga", 0.0, 0.5, 0.221], ["Ga", 0.1667, 0.8333, 0.221], ["Ga", 0.0, 0.0, 0.221], ["Ga", 0.1667, 0.3333, 0.221], ["Ga", 0.3333, 0.6667, 0.221], ["Ga", 0.3333, 0.1667, 0.221], ["Ga", 0.5, 0.5, 0.221], ["Ga", 0.6667, 0.8333, 0.221], ["Ga", 0.5, 0.0, 0.221], ["Ga", 0.6667, 0.3333, 0.221], ["Ga", 0.8333, 0.6667, 0.221], ["Ga", 0.8333, 0.1667, 0.221], ["N", 0.1667, 0.6667, 0.2346], ["N", 0.3333, 1.0, 0.2346], ["N", 0.1667, 0.1667, 0.2346], ["N", 0.3333, 0.5, 0.2346], ["N", 0.5, 0.8333, 0.2346], ["N", 0.5, 0.3333, 0.2346], ["N", 0.6667, 0.6667, 0.2346], ["N", 0.8333, 1.0, 0.2346], ["N", 0.6667, 0.1667, 0.2346], ["N", 0.8333, 0.5, 0.2346], ["N", 0.0, 0.8333, 0.2346], ["N", 1.0, 0.3333, 0.2346], ["H", 0.3333, 1.0, 0.2563], ["H", 0.1667, 0.1667, 0.2563], ["H", 0.3333, 0.5, 0.2563], ["H", 0.5, 0.8333, 0.2563], ["H", 0.6667, 0.6667, 0.2563], ["H", 0.6667, 0.1667, 0.2563], ["H", 0.8333, 0.5, 0.2563], ["H", 0.0, 0.8333, 0.2563], ["H", 1.0, 0.3333, 0.2563], ["O", 0.6559, 0.5541, 0.9114], ["Ga", 0.0898, 0.0767, 0.8292], ["Ho", 0.054, 0.3717, 0.721], ["O", 0.8266, 0.6445, 0.9621], ["O", 0.7252, 0.7918, 0.7891], ["O", 0.3097, 0.1476, 0.9623], ["O", 0.1614, 0.8456, 0.9619], ["O", 0.5344, 0.7178, 0.8955], ["O", 0.9917, 0.1791, 0.8315], ["O", 0.8686, 0.6684, 0.7268], ["O", 0.0208, 0.4998, 0.9605], ["O", 0.8211, 0.1473, 0.6342], ["Ga", 0.018, 0.6431, 0.7177], ["O", 0.8727, 0.949, 0.729], ["Ho", 0.502, 0.3066, 0.6639], ["O", 0.1639, 0.3193, 0.9615], ["O", 0.3022, 0.3004, 0.6806], ["Ga", 0.9786, 0.2862, 0.6545], ["O", 0.4438, 0.1104, 0.8533], ["Ga", 0.857, 0.0048, 0.6916], ["Ga", 0.9867, 0.7614, 0.8605], ["O", 0.4986, 0.9999, 0.6372], ["O", 0.699, 0.9612, 0.8465], ["Ga", 0.2861, 0.816, 0.7583], ["O", 0.2079, 0.6893, 0.9147], ["Ho", 0.843, 0.1503, 0.8681], ["O", 0.3422, 0.6478, 0.9599], ["Ga", 0.7275, 0.4598, 0.8906], ["Ga", 0.7475, 0.4622, 0.7278], ["Ga", 0.1667, 0.1686, 0.947], ["O", 0.0934, 0.1952, 0.7425], ["Ga", 0.5039, 0.3357, 0.7836], ["Ga", 0.4266, 0.5399, 0.8237], ["O", 0.6088, 0.6786, 0.7351], ["O", 0.047, 0.3651, 0.7734], ["Ga", 0.9908, 0.9631, 0.8967], ["Ho", 0.4028, 0.6777, 0.7177], ["O", 0.4984, 0.6255, 0.6806], ["O", 0.1823, 0.6773, 0.7326], ["O", 0.011, 0.9882, 0.79], ["O", 0.1986, 0.503, 0.6852], ["Ga", 0.221, 0.355, 0.7689], ["O", 0.8059, 0.8135, 0.6802], ["O", 0.6923, 0.3532, 0.6374], ["O", 0.2394, 0.9566, 0.7502], ["O", 0.3199, 0.1688, 0.6347], ["O", 0.0432, 0.3091, 0.8934], ["O", 0.3202, 0.4251, 0.9067], ["Ga", 0.1382, 0.5304, 0.7971], ["O", 0.4482, 0.9418, 0.8154], ["O", 0.9818, 0.4432, 0.819], ["O", 0.1753, 0.7889, 0.8577], ["Ga", 0.2747, 0.8358, 0.8903], ["O", 0.2799, 0.4803, 0.7398], ["O", 0.2016, 0.7218, 0.7937], ["Ga", 0.8916, 0.795, 0.7965], ["Ga", 0.9125, 0.2502, 0.8045], ["O", 0.6881, 0.1577, 0.9047], ["O", 0.4778, 0.4762, 0.8561], ["Ga", 0.8351, 0.0188, 0.9444], ["O", 0.0163, 0.9952, 0.6352], ["O", 0.998, 0.8006, 0.9009], ["O", 0.6521, 0.8359, 0.6342], ["Ga", 0.6503, 0.6888, 0.655], ["O", 0.3065, 0.2463, 0.776], ["Ga", 0.6451, 0.6155, 0.7683], ["O", 0.8033, 0.6103, 0.7819], ["Ga", 0.5503, 0.1396, 0.8197], ["O", 0.6763, 0.8693, 0.9598], ["O", 0.1004, 0.9641, 0.6844], ["O", 0.6629, 0.3351, 0.9598], ["O", 0.2465, 0.222, 0.8525], ["O", 0.4721, 0.9815, 0.9601], ["O", 0.849, 0.4485, 0.9159], ["Ga", 0.9959, 0.8321, 0.6561], ["O", 0.9923, 0.0218, 0.961], ["O", 0.9921, 0.9419, 0.8575], ["Ho", 0.4873, 0.8122, 0.9333], ["Ga", 0.5482, 0.8219, 0.8632], ["Ga", 0.2827, 0.0689, 0.7813], ["Ga", 0.7777, 0.7612, 0.7181], ["Ga", 0.1723, 0.6326, 0.6618], ["O", 0.455, 0.8248, 0.7572], ["O", 0.8273, 0.6903, 0.6373], ["O", 0.7446, 0.222, 0.8263], ["O", 0.0132, 0.1661, 0.6807], ["O", 0.3148, 0.7897, 0.6812], ["O", 0.5082, 0.5024, 0.637], ["Ho", 0.0041, 0.6656, 0.9356], ["Ga", 0.3397, 0.9463, 0.6633], ["O", 0.6985, 0.4337, 0.69], ["O", 0.6891, 0.9931, 0.6878], ["O", 0.4663, 0.904, 0.8862], ["O", 0.148, 0.3122, 0.6362], ["O", 0.1486, 0.1258, 0.9092], ["Ho", 0.2316, 0.108, 0.7141], ["Ga", 0.2596, 0.8599, 0.823], ["O", 0.0049, 0.6375, 0.6777], ["O", 0.9012, 0.3349, 0.6834], ["O", 0.8331, 0.5701, 0.8623], ["O", 0.169, 0.8384, 0.6385], ["Ga", 0.8432, 0.448, 0.6649], ["Ga", 0.6557, 0.9955, 0.6508], ["Ga", 0.4976, 0.538, 0.8938], ["O", 0.9701, 0.7325, 0.8221], ["O", 0.336, 0.0094, 0.9093], ["Ga", 0.3217, 0.9972, 0.948], ["O", 0.8501, 0.0004, 0.9061], ["O", 0.5755, 0.3394, 0.8221], ["O", 0.5521, 0.305, 0.8878], ["Ga", 0.4452, 0.2862, 0.8535], ["O", 0.0013, 0.4773, 0.6372], ["O", 0.4701, 0.717, 0.8309], ["Ga", 0.9377, 0.0562, 0.7618], ["Ga", 0.3343, 0.4869, 0.6618], ["Ho", 0.8158, 0.4917, 0.8187], ["O", 0.2557, 0.4597, 0.8056], ["Ho", 0.6058, 0.8971, 0.7962], ["Ga", 0.5132, 0.1111, 0.8894], ["O", 0.8263, 0.1758, 0.9584], ["O", 0.2187, 0.0043, 0.8168], ["O", 0.394, 0.1006, 0.6865], ["O", 0.8121, 0.093, 0.7803], ["O", 0.9106, 0.459, 0.7329], ["Ga", 0.7653, 0.2796, 0.9359], ["Ga", 0.1879, 0.2804, 0.8842], ["Ga", 0.1593, 0.1554, 0.6547], ["Ho", 0.1696, 0.4778, 0.9308], ["O", 0.2989, 0.612, 0.636], ["Ga", 0.6552, 0.502, 0.9488], ["O", 0.4806, 0.1537, 0.7834], ["O", 0.5019, 0.4936, 0.9626], ["O", 0.5992, 0.4201, 0.7504], ["O", 0.5061, 0.5047, 0.793]]}, "structure_after_r2scan": {"lattice_angstrom": [[9.567, 5.524, 0.0], [-9.567, 5.524, 0.0], [0.0, 0.0, 47.007]], "sites_fractional": [["Ga", 0.0018, 0.4992, 0.5977], ["Ga", 0.1685, 0.8357, 0.5983], ["Ga", 0.001, 0.9998, 0.5961], ["Ga", 0.1664, 0.3318, 0.5961], ["Ga", 0.3319, 0.6608, 0.5983], ["Ga", 0.3321, 0.167, 0.5965], ["Ga", 0.501, 0.4976, 0.5974], ["Ga", 0.6653, 0.833, 0.5951], ["Ga", 0.4979, 0.0003, 0.5969], ["Ga", 0.6743, 0.3365, 0.5986], ["Ga", 0.8336, 0.6686, 0.5979], ["Ga", 0.8326, 0.1642, 0.5952], ["N", 0.1679, 0.6678, 0.5845], ["N", 0.3331, 0.0, 0.5835], ["N", 0.1664, 0.1667, 0.5823], ["N", 0.3347, 0.497, 0.5833], ["N", 0.496, 0.8316, 0.5836], ["N", 0.5045, 0.3329, 0.584], ["N", 0.6663, 0.6655, 0.5834], ["N", 0.8337, 0.9981, 0.5824], ["N", 0.6659, 0.1665, 0.5835], ["N", 0.8374, 0.5038, 0.584], ["N", 0.0014, 0.8322, 0.5835], ["N", 0.9998, 0.3326, 0.583], ["Ga", 0.1669, 0.6671, 0.5425], ["Ga", 0.333, 0.9997, 0.5419], ["Ga", 0.1667, 0.1669, 0.5414], ["Ga", 0.3338, 0.4998, 0.5419], ["Ga", 0.4987, 0.8329, 0.5419], ["Ga", 0.5011, 0.3335, 0.5423], ["Ga", 0.6668, 0.6661, 0.5418], ["Ga", 0.8338, 0.9998, 0.5412], ["Ga", 0.6661, 0.167, 0.5419], ["Ga", 0.834, 0.5007, 0.5423], ["Ga", 0.0003, 0.8327, 0.542], ["Ga", 0.0003, 0.3337, 0.5416], ["N", 0.0, 0.5, 0.528], ["N", 0.1667, 0.8333, 0.528], ["N", 0.0, 0.0, 0.528], ["N", 0.1667, 0.3333, 0.528], ["N", 0.3333, 0.6667, 0.528], ["N", 0.3333, 0.1667, 0.528], ["N", 0.5, 0.5, 0.528], ["N", 0.6667, 0.8333, 0.528], ["N", 0.5, 0.0, 0.528], ["N", 0.6667, 0.3333, 0.528], ["N", 0.8333, 0.6667, 0.528], ["N", 0.8333, 0.1667, 0.528], ["Ga", 0.0, 0.5, 0.4864], ["Ga", 0.1667, 0.8333, 0.4864], ["Ga", 0.0, 0.0, 0.4864], ["Ga", 0.1667, 0.3333, 0.4864], ["Ga", 0.3333, 0.6667, 0.4864], ["Ga", 0.3333, 0.1667, 0.4864], ["Ga", 0.5, 0.5, 0.4864], ["Ga", 0.6667, 0.8333, 0.4864], ["Ga", 0.5, 0.0, 0.4864], ["Ga", 0.6667, 0.3333, 0.4864], ["Ga", 0.8333, 0.6667, 0.4864], ["Ga", 0.8333, 0.1667, 0.4864], ["N", 0.1667, 0.6667, 0.4728], ["N", 0.3333, 1.0, 0.4728], ["N", 0.1667, 0.1667, 0.4728], ["N", 0.3333, 0.5, 0.4728], ["N", 0.5, 0.8333, 0.4728], ["N", 0.5, 0.3333, 0.4728], ["N", 0.6667, 0.6667, 0.4728], ["N", 0.8333, 1.0, 0.4728], ["N", 0.6667, 0.1667, 0.4728], ["N", 0.8333, 0.5, 0.4728], ["N", 0.0, 0.8333, 0.4728], ["N", 1.0, 0.3333, 0.4728], ["Ga", 0.1667, 0.6667, 0.4311], ["Ga", 0.3333, 1.0, 0.4311], ["Ga", 0.1667, 0.1667, 0.4311], ["Ga", 0.3333, 0.5, 0.4311], ["Ga", 0.5, 0.8333, 0.4311], ["Ga", 0.5, 0.3333, 0.4311], ["Ga", 0.6667, 0.6667, 0.4311], ["Ga", 0.8333, 1.0, 0.4311], ["Ga", 0.6667, 0.1667, 0.4311], ["Ga", 0.8333, 0.5, 0.4311], ["Ga", 0.0, 0.8333, 0.4311], ["Ga", 1.0, 0.3333, 0.4311], ["N", 0.0, 0.5, 0.4175], ["N", 0.1667, 0.8333, 0.4175], ["N", 0.0, 0.0, 0.4175], ["N", 0.1667, 0.3333, 0.4175], ["N", 0.3333, 0.6667, 0.4175], ["N", 0.3333, 0.1667, 0.4175], ["N", 0.5, 0.5, 0.4175], ["N", 0.6667, 0.8333, 0.4175], ["N", 0.5, 0.0, 0.4175], ["N", 0.6667, 0.3333, 0.4175], ["N", 0.8333, 0.6667, 0.4175], ["N", 0.8333, 0.1667, 0.4175], ["Ga", 0.0, 0.5, 0.3759], ["Ga", 0.1667, 0.8333, 0.3759], ["Ga", 0.0, 0.0, 0.3759], ["Ga", 0.1667, 0.3333, 0.3759], ["Ga", 0.3333, 0.6667, 0.3759], ["Ga", 0.3333, 0.1667, 0.3759], ["Ga", 0.5, 0.5, 0.3759], ["Ga", 0.6667, 0.8333, 0.3759], ["Ga", 0.5, 0.0, 0.3759], ["Ga", 0.6667, 0.3333, 0.3759], ["Ga", 0.8333, 0.6667, 0.3759], ["Ga", 0.8333, 0.1667, 0.3759], ["N", 0.1667, 0.6667, 0.3623], ["N", 0.3333, 1.0, 0.3623], ["N", 0.1667, 0.1667, 0.3623], ["N", 0.3333, 0.5, 0.3623], ["N", 0.5, 0.8333, 0.3623], ["N", 0.5, 0.3333, 0.3623], ["N", 0.6667, 0.6667, 0.3623], ["N", 0.8333, 1.0, 0.3623], ["N", 0.6667, 0.1667, 0.3623], ["N", 0.8333, 0.5, 0.3623], ["N", 0.0, 0.8333, 0.3623], ["N", 1.0, 0.3333, 0.3623], ["H", 0.3333, 1.0, 0.3406], ["H", 0.1667, 0.1667, 0.3406], ["H", 0.3333, 0.5, 0.3406], ["H", 0.5, 0.8333, 0.3406], ["H", 0.6667, 0.6667, 0.3406], ["H", 0.6667, 0.1667, 0.3406], ["H", 0.8333, 0.5, 0.3406], ["H", 0.0, 0.8333, 0.3406], ["H", 1.0, 0.3333, 0.3406], ["Ga", 0.0032, 0.5014, 0.9986], ["Ga", 0.1662, 0.8346, 0.001], ["Ga", 0.9983, 0.0013, 0.0007], ["Ga", 0.1668, 0.3348, 0.0005], ["Ga", 0.3329, 0.6637, 0.9983], ["Ga", 0.3339, 0.1693, 0.0022], ["Ga", 0.4977, 0.5014, 0.0002], ["Ga", 0.667, 0.8363, 0.9989], ["Ga", 0.4982, 0.9975, 0.9995], ["Ga", 0.6661, 0.3334, 0.9998], ["Ga", 0.8332, 0.6665, 0.0008], ["Ga", 0.8338, 0.1721, 0.9992], ["N", 0.1687, 0.6685, 0.0132], ["N", 0.3343, 0.0014, 0.014], ["N", 0.1655, 0.1671, 0.0141], ["N", 0.3318, 0.4995, 0.0141], ["N", 0.4992, 0.8322, 0.0129], ["N", 0.5015, 0.3344, 0.014], ["N", 0.6678, 0.6712, 0.0133], ["N", 0.8324, 0.0041, 0.013], ["N", 0.665, 0.1659, 0.0126], ["N", 0.8347, 0.4987, 0.0135], ["N", 0.9988, 0.8352, 0.0137], ["N", 0.9997, 0.3341, 0.0134], ["Ga", 0.1672, 0.6664, 0.0547], ["Ga", 0.3338, 1.0, 0.0554], ["Ga", 0.1664, 0.167, 0.0555], ["Ga", 0.3332, 0.5003, 0.0552], ["Ga", 0.4996, 0.8326, 0.0546], ["Ga", 0.5008, 0.334, 0.0554], ["Ga", 0.6668, 0.6677, 0.0549], ["Ga", 0.8327, 0.0005, 0.0549], ["Ga", 0.6664, 0.1666, 0.0548], ["Ga", 0.834, 0.4996, 0.0549], ["Ga", 0.9997, 0.8335, 0.0553], ["Ga", 0.9999, 0.3336, 0.0549], ["N", 0.0, 0.5, 0.0689], ["N", 0.1667, 0.8333, 0.0689], ["N", 0.0, 0.0, 0.0689], ["N", 0.1667, 0.3333, 0.0689], ["N", 0.3333, 0.6667, 0.0689], ["N", 0.3333, 0.1667, 0.0689], ["N", 0.5, 0.5, 0.0689], ["N", 0.6667, 0.8333, 0.0689], ["N", 0.5, 0.0, 0.0689], ["N", 0.6667, 0.3333, 0.0689], ["N", 0.8333, 0.6667, 0.0689], ["N", 0.8333, 0.1667, 0.0689], ["Ga", 0.0, 0.5, 0.1105], ["Ga", 0.1667, 0.8333, 0.1105], ["Ga", 0.0, 0.0, 0.1105], ["Ga", 0.1667, 0.3333, 0.1105], ["Ga", 0.3333, 0.6667, 0.1105], ["Ga", 0.3333, 0.1667, 0.1105], ["Ga", 0.5, 0.5, 0.1105], ["Ga", 0.6667, 0.8333, 0.1105], ["Ga", 0.5, 0.0, 0.1105], ["Ga", 0.6667, 0.3333, 0.1105], ["Ga", 0.8333, 0.6667, 0.1105], ["Ga", 0.8333, 0.1667, 0.1105], ["N", 0.1667, 0.6667, 0.1241], ["N", 0.3333, 1.0, 0.1241], ["N", 0.1667, 0.1667, 0.1241], ["N", 0.3333, 0.5, 0.1241], ["N", 0.5, 0.8333, 0.1241], ["N", 0.5, 0.3333, 0.1241], ["N", 0.6667, 0.6667, 0.1241], ["N", 0.8333, 1.0, 0.1241], ["N", 0.6667, 0.1667, 0.1241], ["N", 0.8333, 0.5, 0.1241], ["N", 0.0, 0.8333, 0.1241], ["N", 1.0, 0.3333, 0.1241], ["Ga", 0.1667, 0.6667, 0.1658], ["Ga", 0.3333, 1.0, 0.1658], ["Ga", 0.1667, 0.1667, 0.1658], ["Ga", 0.3333, 0.5, 0.1658], ["Ga", 0.5, 0.8333, 0.1658], ["Ga", 0.5, 0.3333, 0.1658], ["Ga", 0.6667, 0.6667, 0.1658], ["Ga", 0.8333, 1.0, 0.1658], ["Ga", 0.6667, 0.1667, 0.1658], ["Ga", 0.8333, 0.5, 0.1658], ["Ga", 0.0, 0.8333, 0.1658], ["Ga", 1.0, 0.3333, 0.1658], ["N", 0.0, 0.5, 0.1794], ["N", 0.1667, 0.8333, 0.1794], ["N", 0.0, 0.0, 0.1794], ["N", 0.1667, 0.3333, 0.1794], ["N", 0.3333, 0.6667, 0.1794], ["N", 0.3333, 0.1667, 0.1794], ["N", 0.5, 0.5, 0.1794], ["N", 0.6667, 0.8333, 0.1794], ["N", 0.5, 0.0, 0.1794], ["N", 0.6667, 0.3333, 0.1794], ["N", 0.8333, 0.6667, 0.1794], ["N", 0.8333, 0.1667, 0.1794], ["Ga", 0.0, 0.5, 0.221], ["Ga", 0.1667, 0.8333, 0.221], ["Ga", 0.0, 0.0, 0.221], ["Ga", 0.1667, 0.3333, 0.221], ["Ga", 0.3333, 0.6667, 0.221], ["Ga", 0.3333, 0.1667, 0.221], ["Ga", 0.5, 0.5, 0.221], ["Ga", 0.6667, 0.8333, 0.221], ["Ga", 0.5, 0.0, 0.221], ["Ga", 0.6667, 0.3333, 0.221], ["Ga", 0.8333, 0.6667, 0.221], ["Ga", 0.8333, 0.1667, 0.221], ["N", 0.1667, 0.6667, 0.2346], ["N", 0.3333, 1.0, 0.2346], ["N", 0.1667, 0.1667, 0.2346], ["N", 0.3333, 0.5, 0.2346], ["N", 0.5, 0.8333, 0.2346], ["N", 0.5, 0.3333, 0.2346], ["N", 0.6667, 0.6667, 0.2346], ["N", 0.8333, 1.0, 0.2346], ["N", 0.6667, 0.1667, 0.2346], ["N", 0.8333, 0.5, 0.2346], ["N", 0.0, 0.8333, 0.2346], ["N", 1.0, 0.3333, 0.2346], ["H", 0.3333, 1.0, 0.2563], ["H", 0.1667, 0.1667, 0.2563], ["H", 0.3333, 0.5, 0.2563], ["H", 0.5, 0.8333, 0.2563], ["H", 0.6667, 0.6667, 0.2563], ["H", 0.6667, 0.1667, 0.2563], ["H", 0.8333, 0.5, 0.2563], ["H", 0.0, 0.8333, 0.2563], ["H", 1.0, 0.3333, 0.2563], ["O", 0.664, 0.563, 0.9111], ["Ga", 0.0981, 0.0867, 0.8291], ["Ho", 0.0652, 0.3815, 0.7212], ["O", 0.8338, 0.6488, 0.9618], ["O", 0.7323, 0.8016, 0.7888], ["O", 0.31, 0.1498, 0.9623], ["O", 0.1629, 0.8481, 0.9617], ["O", 0.5396, 0.7266, 0.8958], ["O", 0.0007, 0.1901, 0.8317], ["O", 0.8783, 0.6759, 0.7261], ["O", 0.025, 0.5044, 0.96], ["O", 0.8231, 0.1497, 0.6346], ["Ga", 0.0279, 0.6496, 0.7177], ["O", 0.8808, 0.9582, 0.7293], ["Ho", 0.509, 0.3122, 0.6642], ["O", 0.1676, 0.3253, 0.961], ["O", 0.3113, 0.3076, 0.6808], ["Ga", 0.983, 0.2895, 0.6545], ["O", 0.4513, 0.12, 0.8532], ["Ga", 0.8636, 0.0141, 0.6921], ["Ga", 0.9959, 0.7706, 0.8604], ["O", 0.5018, 0.0042, 0.6373], ["O", 0.7099, 0.9715, 0.8469], ["Ga", 0.2975, 0.8271, 0.758], ["O", 0.2155, 0.6966, 0.9149], ["Ho", 0.85, 0.1615, 0.8676], ["O", 0.3448, 0.6495, 0.9596], ["Ga", 0.735, 0.4679, 0.8903], ["Ga", 0.7572, 0.4696, 0.7278], ["Ga", 0.1686, 0.1733, 0.9468], ["O", 0.1033, 0.206, 0.7422], ["Ga", 0.5143, 0.3467, 0.7838], ["Ga", 0.4372, 0.5519, 0.8236], ["O", 0.6179, 0.6876, 0.7347], ["O", 0.0569, 0.375, 0.7732], ["Ga", 0.9971, 0.9707, 0.8964], ["Ho", 0.4137, 0.6861, 0.7181], ["O", 0.5089, 0.6345, 0.681], ["O", 0.1941, 0.688, 0.7324], ["O", 0.0181, 0.9994, 0.7903], ["O", 0.2108, 0.5114, 0.686], ["Ga", 0.2316, 0.3657, 0.769], ["O", 0.8188, 0.8241, 0.6802], ["O", 0.6951, 0.3564, 0.6375], ["O", 0.2523, 0.9697, 0.7496], ["O", 0.325, 0.1726, 0.6351], ["O", 0.0496, 0.3176, 0.8932], ["O", 0.3261, 0.4358, 0.9062], ["Ga", 0.147, 0.5413, 0.7968], ["O", 0.46, 0.9532, 0.8155], ["O", 0.989, 0.455, 0.8183], ["O", 0.1842, 0.7978, 0.8574], ["Ga", 0.2809, 0.8428, 0.8902], ["O", 0.2907, 0.4908, 0.7398], ["O", 0.2125, 0.7338, 0.7935], ["Ga", 0.8988, 0.806, 0.7964], ["Ga", 0.9214, 0.2613, 0.8047], ["O", 0.6965, 0.1674, 0.904], ["O", 0.4876, 0.4872, 0.8561], ["Ga", 0.8361, 0.0218, 0.9437], ["O", 0.0187, 0.0013, 0.6349], ["O", 0.0066, 0.8085, 0.9008], ["O", 0.6554, 0.8393, 0.6344], ["Ga", 0.6593, 0.696, 0.6555], ["O", 0.3163, 0.257, 0.7764], ["Ga", 0.6542, 0.6253, 0.7681], ["O", 0.8132, 0.6216, 0.7816], ["Ga", 0.5615, 0.1512, 0.8201], ["O", 0.6758, 0.8733, 0.9593], ["O", 0.1133, 0.9796, 0.6834], ["O", 0.6678, 0.3395, 0.9594], ["O", 0.2554, 0.2323, 0.8523], ["O", 0.4719, 0.9824, 0.9599], ["O", 0.8561, 0.4564, 0.9157], ["Ga", 0.9999, 0.8426, 0.656], ["O", 0.9939, 0.0271, 0.9609], ["O", 0.0023, 0.9516, 0.8574], ["Ho", 0.4859, 0.8143, 0.9332], ["Ga", 0.5582, 0.8328, 0.8633], ["Ga", 0.2946, 0.0803, 0.7811], ["Ga", 0.7884, 0.7708, 0.7182], ["Ga", 0.1822, 0.6382, 0.6626], ["O", 0.4662, 0.8344, 0.7572], ["O", 0.8305, 0.695, 0.6374], ["O", 0.7547, 0.2319, 0.8274], ["O", 0.0202, 0.1731, 0.681], ["O", 0.3237, 0.7988, 0.6809], ["O", 0.5097, 0.5046, 0.6373], ["Ho", 0.0099, 0.6712, 0.9351], ["Ga", 0.343, 0.9542, 0.6635], ["O", 0.7056, 0.4375, 0.69], ["O", 0.6922, 0.9942, 0.6882], ["O", 0.4728, 0.9126, 0.8862], ["O", 0.1505, 0.3129, 0.636], ["O", 0.1542, 0.1343, 0.9089], ["Ho", 0.242, 0.1184, 0.714], ["Ga", 0.2712, 0.8718, 0.8229], ["O", 0.0147, 0.6398, 0.6778], ["O", 0.9095, 0.3396, 0.684], ["O", 0.843, 0.5782, 0.8622], ["O", 0.1717, 0.8467, 0.6385], ["Ga", 0.8499, 0.4507, 0.6651], ["Ga", 0.6579, 0.998, 0.6512], ["Ga", 0.5049, 0.5477, 0.8938], ["O", 0.9752, 0.7418, 0.8221], ["O", 0.3412, 0.0162, 0.9092], ["Ga", 0.3229, 0.0006, 0.9477], ["O", 0.8564, 0.0082, 0.9056], ["O", 0.587, 0.3512, 0.8224], ["O", 0.559, 0.3133, 0.888], ["Ga", 0.4543, 0.2969, 0.8535], ["O", 0.0028, 0.4761, 0.637], ["O", 0.4832, 0.7297, 0.8307], ["Ga", 0.9473, 0.0686, 0.7618], ["Ga", 0.3452, 0.4934, 0.6623], ["Ho", 0.8251, 0.5046, 0.8187], ["O", 0.2666, 0.4733, 0.8055], ["Ho", 0.6154, 0.9081, 0.7959], ["Ga", 0.5195, 0.1184, 0.8893], ["O", 0.8286, 0.1792, 0.9581], ["O", 0.2265, 0.0127, 0.8162], ["O", 0.4022, 0.1091, 0.6869], ["O", 0.8206, 0.1038, 0.7804], ["O", 0.9214, 0.467, 0.733], ["Ga", 0.7726, 0.2868, 0.9354], ["Ga", 0.1949, 0.2898, 0.8839], ["Ga", 0.1644, 0.1595, 0.6553], ["Ho", 0.1733, 0.4823, 0.9302], ["O", 0.3034, 0.615, 0.6362], ["Ga", 0.6617, 0.5075, 0.9483], ["O", 0.4919, 0.1651, 0.7836], ["O", 0.5077, 0.4972, 0.9622], ["O", 0.6089, 0.4289, 0.7504], ["O", 0.5159, 0.5151, 0.7929]]}, "definitions": "The barrier for holes is the channel's valence edge less the insulator's, and that for electrons is the insulator's conduction edge less the channel's. By our own rule, the glass's valence edge passes over one filled level for every 20 anions, which in oxides usually puts it 0.2 to 0.7 eV under the highest, and with nitrogen can put it further. Its conduction edge passes over up to as many empty levels that are spread over fewer than ten atoms.", "run_times": ["r²SCAN and HSE06 on the channel's crystal in our DFT code (4 atoms): 11 s on 16 vCPUs (Intel Xeon).", "melt, quench and vibrations of the glass with PET-MAD, 6 runs (115 atoms): 1,730 to 2,681 s each on 4 vCPUs (AMD EPYC).", "r²SCAN relaxation of the glass in our DFT code, 6 runs (115 atoms): 119 to 554 s each on 16 vCPUs (AMD EPYC, Intel Xeon).", "levels of the glass in our DFT code, once with HSE06 and twice with dielectric-dependent PBE0, 6 runs (115 atoms): 559 to 758 s each on 16 vCPUs (Intel Xeon).", "melt and quench of the insulator on the channel with PET-MAD, 10 runs (302 atoms): 1,164 to 4,135 s each on 16 vCPUs (AMD EPYC).", "r²SCAN relaxation of the stack in our DFT code, 10 runs (392 atoms): 385 to 865 s each on 16 vCPUs (AMD EPYC, Intel Xeon)."]}